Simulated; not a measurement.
{"formula": "MgIn2S4", "space_group": "Fd-3m", "property": "point defect", "of": {"defect": "interstitial In"}, "method": {"name": "HSE06 supercell at one k-point, with the atoms held where r²SCAN left them after a search in PBEsol, and corrected for its size", "program": "VASP 6.6.1, with our DFT code for the band gap and the permittivities, and pydefect 0.10.1 for the correction"}, "notes": ["Charges from +3 to +1 were calculated, in a supercell of 56 atoms whose images lie 10.8 Å apart. There, at one mean-value k-point, away from Γ, VASP relaxed nine defect structures with PBEsol, and then, with r²SCAN, the best at each charge that the defect held. A relaxation stops, often at its first step in the second functional, once it is predicted to gain under 4 meV more in the first or 8 meV in the second, and that gain is counted. One that runs out of steps may have up to 50 meV left. The size correction (after Kumagai and Oba) uses a static permittivity of 11.4.", "The remaining notes are on the crystal's structure and ground state.", "The gap in r²SCAN is typically 20 to 30% too narrow, by our tests."], "caution": "Some of these results are doubtful; see the notes after them.", "values": {"host_band_gap_eV": 2.75, "stable_charges": [3, 2, 1, 0], "further_charges_may_be_stable": true, "transition_levels": [{"charges": "+3/+2", "above_valence_band_eV": 1.44, "below_conduction_band_eV": 1.31}, {"charges": "+2/+1", "above_valence_band_eV": 1.55, "below_conduction_band_eV": 1.2}, {"charges": "+1/0", "above_valence_band_eV": 2.7, "below_conduction_band_eV": 0.05, "kind": "shallow donor"}]}, "structure": {"origin_choice": 2, "cell": {"a": 10.8}, "sites": [["Mg", "8a", 0.125, 0.125, 0.125], ["In", "16d", 0.5, 0.5, 0.5], ["S", "32e", 0.257, 0.257, 0.257]], "relaxed_in": "r²SCAN", "starting_structure": "a calculated one from the Materials Project"}, "ground_state": {"method": "r²SCAN", "program": "our DFT code", "energy_above_hull_meV_per_atom": 0, "magnetic_order": "none"}, "notes_on_the_results": {"notes": ["VASP then ran HSE06 on four of the defect's structures and on the perfect cell, with the atoms held. Those are the states that were stable in r²SCAN or might become so, and the hybrid hasn't tested any other charge. The valence-band top is the perfect cell's highest level, moved by r²SCAN's step from its k-point to the true top, and the gap of 2.7 eV is HSE06's by our DFT code.", "As the Fermi level rises through the gap, the defect's charge goes from +3 to +2, then +1, then 0. (+3/+2) lies 1.44 eV above the valence-band top and 1.31 eV below the conduction-band bottom. (+2/+1) lies 1.55 eV above the valence-band top and 1.20 eV below the conduction-band bottom. (+1/0) is shallow: no supercell had that charge, and a hydrogen-like model with a calculated band mass of 0.44 free-electron masses binds it by roughly 0.046 eV. No negative state was found to be stable in the gap.", "Counting from the valence-band top, the study from r²SCAN's energies, in the same gap, has (+3/+2) at 1.43 eV; (+2/+1) at 1.57 eV; (+1/0) shallow, about 0.046 eV from the conduction-band bottom by a hydrogen-like model.", "At a charge of +3, it has 6 S at 2.49 to 2.89 Å and 1 Mg at 3.03 Å, and one Mg atom has moved 2.0 Å away from it. At a charge of +2, with one unpaired electron and 38% of the atoms' spin on one In, it has 6 S at 2.52 to 3.02 Å and 1 Mg at 3.00 Å, and one Mg atom has moved 2.0 Å away from it. At a charge of +1, it has 6 S at 2.58 to 3.11 Å and 1 Mg at 2.91 Å, and one Mg atom has moved 2.0 Å away from it.", "No run was made at a charge of 0, so a deeper state there isn't ruled out. No run was made at a negative charge, since the search stops where PBEsol shows no level of the defect's own for more electrons, so such a state isn't ruled out.", "Each charge's spin was chosen at a k-point that splits degenerate levels, and in PBEsol unless another came close there, so a higher one may be the true one. Only its likeliest places were calculated, so a lower one may have been missed. At a charge of +3, +2 and +1 it has pushed one Mg so far that it may have taken that atom's site, and left that atom as the interstitial. The two may then cost less apart. Only the nearest neighbours are listed, so longer bonds may be left out.", "A shallow level's depth isn't the hybrid's own, since the model takes its mass and permittivity from the study in r²SCAN. The charge +2 is stable by only 0.06 eV, which is within this method's error, so it may not be stable at all. HSE06 often makes so wide a gap too narrow, by a few tenths of an eV or, in the widest, by over 2 eV, so levels may lie further from one edge or both than is given, and one just inside the true gap may be missed.", "The remaining notes are on the crystal's structure and ground state.", "Only estimates put some other structures of this formula higher, so one may still be lower. They rest partly on a stored DFT result in our DFT code's r²SCAN+rVV10, shifted by a fit to the scale of our DFT code's r²SCAN, and partly on a structure that a learned potential relaxed, and DFT didn't."], "on_the_method": {"known_error": "This sort of defect wasn't checked systematically, but donors' levels deeper than 0.1 eV were 0.3 eV from measured ones on average, and anion vacancies' 0.5 eV."}}, "run_times": {"this_property": ["Our DFT code, r²SCAN single point (14 atoms, 3×3×3 k-mesh): 3 s on 4 vCPUs (Intel Xeon 6975P-C).", "Our DFT code, HSE06 single point with band energies (14 atoms, 3×3×3 k-mesh, bands at 1 k-point): 76 s on 16 vCPUs (AMD EPYC).", "Our DFT code, r²SCAN single point with band energies (14 atoms, 4×4×4 k-mesh, bands at 4 k-points): 6 s on 4 vCPUs (AMD EPYC).", "Our DFT code, r²SCAN DFPT Γ-point phonons, permittivity and Born charges with their ground state (14 atoms, 4×4×4 k-mesh, further k-points of its own for the field's response): 32 s on 16 vCPUs (AMD EPYC).", "pydefect, finite-size charge corrections, 19 runs: 1 to 3 s each on 4 vCPUs, summing to 41 s.", "Its runs, timed or not, include those on the perfect crystal, and the semilocal search for the defect's structures."]}}